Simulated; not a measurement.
{"material": "amorphous Si₈₆Zr₁₄ oxynitride with 56% N", "nominal_atomic_percent": {"N": 34.15, "O": 26.83, "Si": 33.56, "Zr": 5.46}, "how_its_cells_were_made": "The learned potential PET-MAD-S 1.6 cooled 6 melts of about 100 atoms (starting temperature 3500 to 4200 K) at 78 to 92 K/ps, with its pressure corrected to DFT's, to 45% of their starting temperature, and then to 300 K in a few ps. VASP, in r²SCAN+rVV10 without spin, then relaxed each glass's atoms and volume at 0 K. Springs kept the hot anions from pairing. So fast a quench leaves more disorder than a real glass has, and the composition may really crystallise or unmix.", "cells": 6, "density": {"method": "The volume that VASP's r²SCAN+rVV10 gave after the learned potential's quench.", "known_error": "It was 4% from the measured density (root mean square) in 45 oxide glasses and dense films.", "g_per_cm3": 3.17}, "thermal_conductivity": {"method": "Calculated by the harmonic theory of Allen and Feldman, in r²SCAN+rVV10 without spin, by our plane-wave PAW DFT code. That relaxed each cell's atoms again at its volume, to 0.003 eV/Å, and found its force constants by perturbation theory, at 500 eV and Γ. They were interpolated to 4×4×4 wavevectors, with the long-ranged forces of the Born charges. A mode's diffusivity sums its couplings to the others by the heat flux, and we gave that sum's delta function a Gaussian's standard deviation of 1.6 to 1.7 meV, which is four spacings of the lower half of the modes. The modes have Bose–Einstein statistics, and the structure is frozen at every temperature. Anharmonicity, the long free paths of sound waves, any electrons' heat and a film's interfaces are left out.", "known_error": "It usually reads low, and it failed its check on films. For about 55 bulk oxide glasses at room temperature, it gave a median 0.8 of the measured value, and 0.65 to 1.1 for eight in ten. About a quarter of those were measured as diffusivities, which we multiplied by our own heat capacities. For 19 oxide and nitride films the median was 0.8 too, but that range was 0.5 to 1.6, and it predicted the changes between one laboratory's films no better than assuming none. In–Zn and In–Ga–Zn oxides read 0.45 to 0.75, and no oxide of Hf or Zr could be checked. Other temperatures are nearly unchecked, and the cold values can be much lower still, as Si₃N₄'s was at 100 K.", "numerical_tests": "In tests on three to fourteen oxide cells each, other k-points, a higher cutoff or HSE06 moved the value at 300 K by under 2%. Twice the atoms moved Al₂O₃'s by 2%, and SiO₂'s by −1 ± 8%. VASP's force constants, with our own sum, agreed within 3% in two cells.", "cautions": ["Some of these results are doubtful; see the notes after them."], "at_300_k_w_per_m_k": 1.01, "its_standard_error_over_the_cells": 0.02, "by_cell_at_300_k_w_per_m_k": {"1": 0.991, "2": 1.02, "3": 1.03, "4": 1.04, "5": 1.04, "6": 0.943}, "thermal_diffusivity_at_300_k_mm2_per_s": 0.51, "by_temperature_w_per_m_k": {"100 K": 0.42, "150 K": 0.635, "200 K": 0.797, "250 K": 0.919, "300 K": 1.01, "400 K": 1.14, "500 K": 1.22, "600 K": 1.27}, "notes_on_the_results": {"cautions": ["In cell 4, halving or doubling the Gaussian changes the value at 100 K by 11%."]}}, "minimum_thermal_conductivity": {"method": "Cahill and Pohl's formula, for comparison, with the speeds of sound from Voigt's averages of VASP's r²SCAN+rVV10 elastic constants. For those a learned potential proposed how the ions follow a strain.", "known_error": "For about 75 oxides and nitrides, the value at 300 K was a median 1.0 times the measured one, and 0.7 to 1.6 for eight in ten. Such cells' Young's moduli average about a fifth under the measured ones, so the speeds are probably a tenth low.", "longitudinal_and_transverse_speeds_km_per_s": [7.89, 4.43], "at_300_k_w_per_m_k": 1.3, "at_high_temperature_w_per_m_k": 1.7}, "thermodynamics": {"method": "Our harmonic sums over the same r²SCAN+rVV10 modes of our DFT code, at constant volume.", "known_error": "They weren't checked against measurements. They leave out anharmonicity, expansion, the glass transition and the configurational entropy.", "heat_capacity_j_per_g_k": {"100 K": 0.187, "150 K": 0.32, "200 K": 0.438, "250 K": 0.539, "300 K": 0.625, "400 K": 0.752, "500 K": 0.836, "600 K": 0.892}, "vibrational_entropy_at_300_k_j_per_k_and_mole_of_atoms": 12.4, "zero_point_energy_mev_per_atom": 103.0}, "vibrations": {"method": "Our sums over the same harmonic r²SCAN+rVV10 modes and Allen–Feldman diffusivities of our DFT code, with the cells pooled. A participation ratio is 1 where all atoms share a mode's energy equally.", "known_error": "They weren't checked against measurements. In four cells of various glasses, VASP's wavenumbers agreed within about 5 cm⁻¹ (root mean square). So small a cell describes the lowest band poorly, and overstates a localised mode's participation ratio.", "columns": ["per cent of the modes", "their mean diffusivity in mm²/s", "per cent of the conductivity at 300 K", "their mean participation ratio at Γ", "per cent of the infrared intensity at Γ, by the Born charges of every cell"], "by_wavenumber_per_cm": {"0 to 100": [2.8, 1.197, 10.9, 0.2, 0.1], "100 to 200": [10.5, 0.712, 23.8, 0.34, 1.0], "200 to 300": [12.6, 0.585, 21.8, 0.44, 2.1], "300 to 400": [12.6, 0.505, 16.9, 0.48, 3.9], "400 to 500": [11.7, 0.417, 11.3, 0.45, 7.3], "500 to 600": [8.6, 0.347, 5.8, 0.38, 7.6], "600 to 700": [7.4, 0.294, 3.4, 0.32, 6.3], "700 to 800": [7.8, 0.225, 2.2, 0.28, 12.9], "800 to 900": [7.5, 0.21, 1.5, 0.22, 20.7], "900 to 1000": [7.5, 0.233, 1.3, 0.2, 21.0], "1000 to 1100": [6.4, 0.264, 0.9, 0.19, 10.6], "1100 to 1200": [3.5, 0.172, 0.3, 0.08, 4.4], "1200 to 1300": [1.1, 0.095, 0.0, 0.04, 2.0], "1300 to 1400": [0.1, 0.06, 0.0, 0.02, 0.2]}}, "dielectric_response": {"method": "Perturbation theory in r²SCAN+rVV10 by our DFT code, on a shifted 2×2×2 mesh, with the ions' part from the harmonic modes at Γ. One soft mode can dominate that part in a cell, so these are medians over every cell.", "known_error": "These weren't themselves checked against measurements. In 356 oxide cells both constants were a median 2% above those of a method in VASP, whose static constant erred by about 25% against measured oxides. That one was 1.6 to 1.8 times too high for five of nine films with much La or Zr, and only 0.4 to 0.6 of the four highest measured constants, those of Nb₂O₅, SrTa₂O₆, LaLuO₃ and a bismuth borate.", "electronic_dielectric_constant": 3.64, "static_dielectric_constant": 8.21, "mean_born_charges_e": {"N": -2.38, "O": -2.0, "Si": 3.32, "Zr": 4.45}}, "run_times": ["r²SCAN+rVV10 relaxation, perturbation theory with a field and Allen–Feldman sums in our DFT code, 6 runs (97 to 100 atoms): 348 to 394 s each on 16 vCPUs (AMD EPYC)."]}